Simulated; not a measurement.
{"material": "amorphous SiO₂/largely crystalline HfO₂ with an oxide layer of 75% Ba and 25% Sc", "family": "dipole layers between amorphous silica and largely crystalline hafnia", "design": {"dopant": "Ba", "codopant": "Sc", "share": 25}, "added_cations_1e14_per_cm2": {"Ba": 5.44, "Sc": 1.81}, "method": "Learned potentials made this structure. NEP89 quenched the two films, and PET-MAD relaxed them, and then, with every mass set to 25 u, melted the middle of the stack at 5000 K, held it at 3200 K for 4.5 ps, cooled it to 1400 K in 9 ps and then to 100 K, and relaxed it. r²SCAN at 500 eV (PAW, Γ point, dipole correction) then relaxed it for up to 12 steps, towards 0.12 eV/Å. Atoms tagged 0 stayed where the potentials put them, and those tagged 2 moved as one body. The undoped stacks' and crystalline oxides' values were calculated beforehand in the DFT code, with the same PAW files. A threshold shift is the vacuum step of a blank, which is the same stack with a layer of HfO₂, less this stack's.", "check_against_measurements": "This method missed its check: for six elements, differences between mean shifts were 0.32 V off, where 0.25 was allowed and predicting no change gives 0.44. That supports a large change's direction, and not its size. The other quantities are unchecked. No measured shift was compared for Ba. Measured with Sc alone, in other stacks: −0.05 V for a whole film of its oxide, with fixed charge taken out (Adachi et al., ECS Transactions 11(4), 157, 2007).", "limits": "There is no silicon channel, gate metal or fixed charge, and the layer was put at the interface by hand. The potentials have no explicit long-range electrostatics. PET-MAD's energies favour large dipoles more than r²SCAN's do, so it probably exaggerates differences between layers. The slab's free faces can set its gap. The melt's height is fixed by an assumed volume for each oxide, which the added thickness mostly repeats.", "note": "This is one small glass. Its step scatters from glass to glass by 0.6 to 1.2 V, depending on the layer, so only the mean of many is a prediction. A state's shares are as the DFT code divides it among the atoms, and another division would give other shares.", "zero_of_the_shifts": "The blank only adds HfO₂ to HfO₂, which should shift nothing, yet its vacuum step lies 0.26 ± 0.05 V from that of the stack with no layer, for an unknown cause. So the zero of these shifts is unsure by about that much, and those from the blank were mostly more negative than the measured ones.", "threshold_shift_of_all_cells_V": {"mean": -1.13, "standard_error": 0.088, "cells": 126, "mean_from_the_stack_with_no_layer": -0.873}, "r2SCAN": {"vacuum_step_hafnia_less_silica_eV": -0.445, "slab_gap_eV": 4.204, "highest_filled_state_shares": {"O": 0.95, "Si": 0.0, "Hf": 0.04, "Ba": 0.0, "Sc": 0.0}, "lowest_empty_state_shares": {"O": 0.49, "Si": 0.03, "Hf": 0.4, "Ba": 0.07, "Sc": 0.02}, "threshold_shift_V": -1.099, "largest_force_left_eV_per_angstrom": 0.103, "dopants": {"Ba": {"effective_coordination_number": 5.78, "oxygen_bond_angstrom": 2.757, "share_of_its_oxygens_on_Si": 0.59, "share_of_its_oxygens_on_Hf": 0.55}, "Sc": {"effective_coordination_number": 4.26, "oxygen_bond_angstrom": 2.029, "share_of_its_oxygens_on_Si": 0.89, "share_of_its_oxygens_on_Hf": 0.22}}, "Si_O_Si_bridges": 40, "oxygens_on_one_Si": 16, "O_O_bonds": 0}, "structure_from_the_learned_potentials": {"cell_angstrom": [10.5, 10.5, 30.0], "elements": "O Si Si Si O O O Si O O O O O O O Si O O Si Si O O Si O O Si O O Si O Si O Si O Si O O O Si O O O O O Si Si O O O Si O O O O Si O O Si O O O O O Si O Si O Si Si Si O O O O O Hf O Hf O O Hf Hf Hf Hf Hf O O O Hf O O O O Hf O Hf O O O O O O O O O O O O O Hf O Hf Hf O Hf Hf O O O O Hf Hf O O O Hf O O Hf O Hf Hf Hf O O O Hf O O O O Hf O O Ba Ba O Ba O O O Sc O O O Ba O O Ba Ba Sc", "tags": "11101010011010101100010010001110100001111110111101101010100001010011101011112111111121212122222122121222122212212221111121112221112222112212212111111111111111111", "positions_angstrom": [[9.433, 2.554, 14.685], [6.037, 9.349, 10.604], [0.338, 1.965, 14.185], [6.634, 8.382, 7.744], [0.062, 7.037, 14.622], [3.826, 2.789, 9.059], [10.09, 8.747, 10.8], [9.465, 2.589, 8.511], [0.504, 2.255, 8.048], [9.04, 8.694, 13.319], [10.473, 4.873, 12.379], [0.215, 10.23, 8.005], [4.77, 7.247, 13.584], [9.564, 5.928, 6.324], [4.852, 8.333, 10.926], [0.152, 10.073, 6.37], [2.47, 5.582, 12.852], [5.4, 0.35, 10.718], [8.408, 1.641, 6.075], [4.251, 2.934, 7.519], [5.741, 6.997, 7.746], [6.13, 2.906, 10.834], [5.97, 5.375, 7.666], [7.142, 5.053, 6.603], [6.086, 5.55, 11.709], [5.689, 0.572, 6.337], [8.088, 7.968, 7.2], [10.138, 7.206, 8.635], [10.374, 1.475, 11.19], [3.98, 3.219, 16.122], [6.636, 4.439, 10.68], [8.391, 1.663, 7.71], [3.339, 3.529, 10.43], [6.766, 9.087, 9.186], [2.854, 0.858, 6.382], [1.548, 0.157, 5.71], [4.211, 0.313, 5.667], [1.104, 0.842, 10.268], [10.277, 7.233, 10.216], [8.406, 6.046, 13.436], [3.948, 4.992, 10.543], [9.328, 0.39, 11.86], [1.752, 3.856, 10.747], [4.683, 4.481, 7.22], [8.948, 9.307, 11.807], [4.2, 7.426, 15.072], [7.345, 9.267, 11.6], [9.468, 2.294, 10.115], [3.076, 2.492, 6.457], [9.041, 7.323, 14.253], [9.006, 6.526, 10.913], [6.43, 4.784, 9.102], [1.148, 6.517, 10.717], [9.149, 4.119, 8.115], [8.971, 5.38, 12.059], [2.651, 0.53, 7.993], [0.542, 2.115, 12.518], [9.586, 7.378, 7.101], [9.504, 0.503, 5.676], [8.792, 3.213, 5.676], [6.974, 1.133, 5.486], [3.777, 2.373, 11.575], [6.045, 9.573, 6.831], [5.324, 1.727, 11.568], [5.433, 1.809, 7.373], [8.686, 4.574, 6.621], [0.541, 0.397, 14.497], [2.718, 2.221, 15.946], [1.414, 5.181, 11.677], [1.196, 0.878, 8.626], [5.148, 8.384, 15.995], [10.424, 8.464, 6.204], [8.515, 2.765, 20.897], [6.51, 4.506, 15.873], [1.775, 2.482, 20.7], [6.824, 8.143, 16.97], [10.131, 1.248, 22.699], [3.319, 4.008, 20.457], [6.017, 3.347, 18.334], [8.135, 7.588, 15.568], [6.322, 9.798, 20.579], [9.837, 4.544, 20.458], [9.861, 8.318, 20.197], [6.458, 6.555, 20.015], [6.631, 5.027, 24.087], [3.275, 4.714, 18.533], [4.883, 8.979, 24.452], [4.793, 2.538, 20.876], [4.883, 7.611, 22.981], [2.623, 7.782, 18.624], [3.127, 3.777, 22.501], [6.631, 6.495, 22.693], [10.135, 3.776, 22.504], [10.131, 5.026, 24.09], [3.129, 1.248, 22.696], [8.389, 0.042, 18.523], [4.878, 3.73, 24.452], [1.384, 8.976, 24.453], [3.93, 5.942, 15.726], [10.13, 6.496, 22.697], [10.183, 6.366, 19.379], [1.383, 3.729, 24.464], [1.38, 0.918, 24.514], [8.381, 0.922, 24.513], [1.577, 10.331, 19.417], [8.378, 6.174, 24.511], [6.638, 3.774, 22.504], [4.882, 0.92, 24.506], [8.587, 9.975, 20.447], [4.882, 2.361, 22.98], [6.639, 9.024, 22.498], [0.948, 1.77, 19.021], [1.381, 7.61, 22.979], [1.38, 6.172, 24.511], [8.382, 7.613, 22.979], [1.646, 6.028, 18.663], [5.052, 7.859, 20.859], [7.85, 4.991, 19.93], [10.43, 3.605, 18.885], [1.272, 7.958, 20.915], [10.131, 10.273, 24.084], [2.883, 9.015, 20.202], [9.541, 8.856, 18.277], [6.81, 1.031, 19.499], [3.133, 6.496, 22.697], [6.634, 10.276, 24.083], [10.133, 9.025, 22.497], [9.831, 1.185, 17.945], [6.634, 3.26, 20.255], [8.194, 7.43, 20.906], [1.38, 2.363, 22.988], [8.383, 2.365, 22.986], [3.13, 10.272, 24.083], [8.386, 3.73, 24.463], [6.16, 6.403, 17.974], [1.09, 5.681, 16.775], [3.13, 5.025, 24.088], [6.635, 1.247, 22.694], [6.728, 8.694, 18.959], [4.883, 6.173, 24.514], [8.385, 8.979, 24.454], [5.095, 4.707, 17.194], [3.13, 9.024, 22.496], [5.216, 5.041, 20.443], [4.884, 0.99, 17.788], [5.202, 4.148, 13.85], [5.716, 1.486, 13.101], [2.899, 10.324, 13.238], [2.113, 1.976, 17.457], [1.609, 2.829, 14.877], [7.257, 10.157, 16.82], [4.397, 6.587, 11.711], [2.668, 8.022, 14.979], [8.124, 4.216, 11.365], [3.26, 0.768, 15.494], [7.824, 0.566, 14.386], [1.581, 5.096, 20.523], [4.467, 10.262, 20.017], [9.011, 4.27, 16.67], [1.079, 9.432, 16.674], [1.768, 6.118, 14.978]]}, "structure_after_r2SCAN": {"cell_angstrom": [10.5, 10.5, 30.0], "elements": "O Si Si Si O O O Si O O O O O O O Si O O Si Si O O Si O O Si O O Si O Si O Si O Si O O O Si O O O O O Si Si O O O Si O O O O Si O O Si O O O O O Si O Si O Si Si Si O O O O O Hf O Hf O O Hf Hf Hf Hf Hf O O O Hf O O O O Hf O Hf O O O O O O O O O O O O O Hf O Hf Hf O Hf Hf O O O O Hf Hf O O O Hf O O Hf O Hf Hf Hf O O O Hf O O O O Hf O O Ba Ba O Ba O O O Sc O O O Ba O O Ba Ba Sc", "tags": "11101010011010101100010010001110100001111110111101101010100001010011101011112111111121212122222122121222122212212221111121112221112222112212212111111111111111111", "positions_angstrom": [[9.416, 2.7, 14.575], [5.983, 9.42, 10.562], [0.304, 2.039, 14.125], [6.634, 8.382, 7.744], [0.117, 7.092, 14.431], [3.826, 2.789, 9.059], [9.962, 8.745, 10.786], [9.465, 2.589, 8.511], [0.504, 2.255, 8.048], [8.938, 8.719, 13.304], [10.486, 4.868, 12.331], [0.215, 10.23, 8.005], [4.834, 7.231, 13.47], [9.564, 5.928, 6.324], [4.765, 8.437, 10.864], [0.152, 10.073, 6.37], [2.495, 5.594, 12.766], [5.365, 0.431, 10.585], [8.408, 1.641, 6.075], [4.251, 2.934, 7.519], [5.741, 6.997, 7.746], [6.06, 2.969, 10.854], [5.97, 5.375, 7.666], [7.142, 5.053, 6.603], [6.128, 5.648, 11.63], [5.689, 0.572, 6.337], [8.088, 7.968, 7.2], [10.138, 7.206, 8.635], [10.358, 1.48, 11.174], [4.004, 3.202, 15.921], [6.64, 4.466, 10.674], [8.391, 1.663, 7.71], [3.314, 3.565, 10.394], [6.766, 9.087, 9.186], [2.854, 0.858, 6.382], [1.548, 0.157, 5.71], [4.211, 0.313, 5.667], [1.085, 0.824, 10.261], [10.228, 7.245, 10.214], [8.43, 6.037, 13.389], [3.958, 5.013, 10.497], [9.308, 0.41, 11.848], [1.731, 3.924, 10.652], [4.683, 4.481, 7.22], [8.857, 9.349, 11.804], [4.204, 7.434, 14.927], [7.254, 9.363, 11.599], [9.455, 2.302, 10.104], [3.076, 2.492, 6.457], [9.069, 7.322, 14.18], [8.98, 6.451, 10.842], [6.43, 4.784, 9.102], [1.125, 6.592, 10.728], [9.149, 4.119, 8.115], [8.974, 5.346, 12.028], [2.651, 0.53, 7.993], [0.546, 2.151, 12.458], [9.586, 7.378, 7.101], [9.504, 0.503, 5.676], [8.792, 3.213, 5.676], [6.974, 1.133, 5.486], [3.705, 2.4, 11.533], [6.045, 9.573, 6.831], [5.249, 1.752, 11.518], [5.433, 1.809, 7.373], [8.686, 4.574, 6.621], [0.446, 0.466, 14.436], [2.731, 2.215, 15.786], [1.408, 5.218, 11.623], [1.196, 0.878, 8.626], [5.14, 8.39, 15.85], [10.424, 8.464, 6.204], [8.547, 2.657, 20.646], [6.485, 4.508, 15.663], [1.758, 2.377, 20.493], [6.818, 8.091, 16.801], [10.15, 1.123, 22.454], [3.333, 3.906, 20.23], [6.004, 3.253, 18.091], [8.219, 7.439, 15.546], [6.357, 9.711, 20.369], [9.861, 4.427, 20.227], [9.879, 8.208, 19.983], [6.486, 6.436, 19.81], [6.65, 4.902, 23.842], [3.282, 4.68, 18.326], [4.901, 8.854, 24.207], [4.803, 2.426, 20.626], [4.902, 7.486, 22.737], [2.696, 7.721, 18.38], [3.146, 3.651, 22.257], [6.65, 6.37, 22.448], [10.153, 3.651, 22.26], [10.15, 4.9, 23.845], [3.148, 1.122, 22.451], [8.425, -0.048, 18.323], [4.897, 3.604, 24.207], [1.403, 8.85, 24.208], [3.913, 5.955, 15.582], [10.149, 6.37, 22.452], [10.188, 6.263, 19.159], [1.402, 3.604, 24.219], [1.399, 0.793, 24.269], [8.4, 0.797, 24.268], [1.633, 10.244, 19.169], [8.396, 6.048, 24.266], [6.657, 3.649, 22.259], [4.901, 0.795, 24.261], [8.598, 9.868, 20.247], [4.9, 2.236, 22.736], [6.657, 8.899, 22.254], [0.964, 1.688, 18.803], [1.399, 7.485, 22.734], [1.399, 6.047, 24.266], [8.401, 7.487, 22.734], [1.678, 5.993, 18.492], [5.084, 7.757, 20.622], [7.866, 4.872, 19.648], [10.45, 3.514, 18.642], [1.312, 7.83, 20.652], [10.15, 10.147, 23.84], [2.921, 8.932, 19.971], [9.572, 8.768, 18.081], [6.84, 0.958, 19.276], [3.152, 6.371, 22.452], [6.652, 10.15, 23.838], [10.152, 8.9, 22.253], [9.889, 1.046, 17.717], [6.656, 3.136, 20.006], [8.212, 7.314, 20.668], [1.399, 2.238, 22.743], [8.402, 2.24, 22.741], [3.149, 10.147, 23.838], [8.405, 3.605, 24.218], [6.169, 6.338, 17.775], [1.08, 5.699, 16.611], [3.149, 4.899, 23.843], [6.654, 1.121, 22.449], [6.781, 8.625, 18.753], [4.902, 6.047, 24.269], [8.403, 8.854, 24.21], [5.091, 4.665, 17.018], [3.149, 8.899, 22.252], [5.231, 4.932, 20.211], [4.904, 0.899, 17.567], [5.13, 4.171, 13.701], [5.621, 1.46, 13.038], [2.777, 10.319, 13.084], [2.198, 1.963, 17.32], [1.599, 2.872, 14.782], [7.28, 10.096, 16.625], [4.414, 6.639, 11.615], [2.687, 8.034, 14.776], [8.104, 4.165, 11.389], [3.223, 0.758, 15.307], [7.779, 0.74, 14.316], [1.593, 4.99, 20.313], [4.506, 10.163, 19.782], [8.976, 4.497, 16.541], [1.096, 9.405, 16.502], [1.793, 6.123, 14.849]]}, "run_times": ["melt and quench of 2 cells with the learned potential PET-MAD, 64 runs (161 atoms): 2,143 to 4,355 s each on 4 vCPUs (AMD EPYC, Intel Xeon).", "r²SCAN relaxation, 127 runs (161 atoms): 105 to 1,159 s each on 16 vCPUs (AMD EPYC, Intel Xeon).", "HSE06 single point, 4 runs (161 atoms): 403 to 1,160 s each on 16 vCPUs (AMD EPYC, Intel Xeon)."]}